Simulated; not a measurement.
{"formula": "CaLaAl4", "space_group": "F-43m", "property": "relaxed structure and formation energy", "method": {"name": "r²SCAN", "program": "dft", "known_error": "On alloys and other crystals with few anions or none in our tests, it missed measured formation enthalpies by 0.05 eV per atom and volumes by 1.5% on average. Its competing phases and elements may have used any of our builds. Put on one zero, their energies agreed within 0.13 meV per atom in nine of ten, but about one magnetic run in fifty ended in another state."}, "notes": ["A learned potential took the relaxation's first steps, and DFT finished it. No distortion of lower symmetry was looked for, except any that an order of spins or orbitals brings, so the crystal may be unstable against one.", "The hull is built from a list of measured and predicted phases of these elements, in the same method. Most of those were relaxed by a learned potential and then loosely by DFT, which in a few left the potential's cell as it was.", "The states at the Fermi level are averaged over about 0.1 eV.", "The formation energy is relative to fcc Ca, double hcp La and fcc Al.", "Our list of phases has no other structure of this formula, so none was compared.", "The relaxed crystal is itself among the listed phases, one from the Materials Project."], "structure": {"cell": {"a": 8.065}, "sites": [["Ca", "4a", 0, 0, 0], ["La", "4c", 0.25, 0.25, 0.25], ["Al", "16e", 0.6247, 0.6247, 0.6247]], "relaxed_in": "r²SCAN", "before_relaxation": {"source": "a calculated one from the Materials Project", "space_group": "F-43m", "cell": {"a": 8.088}, "sites": [["Ca", "4a", 0, 0, 0], ["La", "4c", 0.25, 0.25, 0.25], ["Al", "16e", 0.625, 0.625, 0.625]]}}, "values": {"formation_energy_eV_per_atom": -0.435, "energy_above_hull_meV_per_atom": 17, "cohesive_energy_eV_per_atom": 3.83, "band_gap_eV": 0.0, "states_at_fermi_level_per_eV_per_atom": 0.61, "unenhanced_sommerfeld_coefficient_mJ_per_K2_per_mol_of_atoms": 1.44, "density_g_per_cm3": 3.63, "volume_Å3_per_atom": 21.86, "magnetic_order": "none", "dimensions_of_bonding": 3, "is_polar": false, "nearest_neighbours_Å": {"Al–Al": 2.84, "Ca–Al": 3.34, "La–Al": 3.34}, "neighbours": {"Ca": "12 Al at 3.34 Å and 4 La at 3.49 Å", "La": "12 Al at 3.34 Å and 4 Ca at 3.49 Å", "Al": "6 Al (3 at 2.84 and 3 at 2.86 Å), 3 La at 3.34 Å and 3 Ca at 3.34 Å [icosahedron]"}, "lowest_mixture_of_other_formulas": [{"formula": "CaAl2", "space_group": "Fd-3m", "share_of_atoms": 0.5, "formation_energy_eV_per_atom": -0.363, "structure_is_from": "the Materials Project"}, {"formula": "LaAl2", "space_group": "Fd-3m", "share_of_atoms": 0.5, "formation_energy_eV_per_atom": -0.541, "structure_is_from": "the Materials Project"}], "energy_above_that_mixture_meV_per_atom": 17}, "notes_on_the_results": {"notes": ["No lower state came from starting with parallel or opposed spins."]}, "run_times": {"relaxation_and_ground_state": ["The learned potential PET-MAD, first guess at the structure, which DFT may not use (6 atoms): 13 s on 4 vCPUs (AMD EPYC).", "r²SCAN single point, 7 runs: from 6 s (6 atoms, 6×6×6 k-mesh, light settings) to 14 s (12 atoms, 108 k-points, spin-polarised, light settings) on 4 vCPUs (AMD EPYC), summing to 68 s.", "r²SCAN relaxation (6 atoms, 7×7×7 k-mesh, 4 steps): 10 s on 4 vCPUs (AMD EPYC).", "r²SCAN single point with band energies (6 atoms, 7×7×7 k-mesh, bands at 72 k-points): 13 s on 4 vCPUs (AMD EPYC).", "Together these used 6.9 vCPU-minutes."]}}